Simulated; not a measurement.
{"formula": "Cu2MgO4", "space_group": "I4_1/a", "property": "point defect", "of": {"defect": "interstitial Cu"}, "method": {"name": "r²SCAN supercell at one k-point, searched from several starting structures in PBEsol, relaxed in VASP, given its energies by single points in our DFT code, corrected for its size, and set against HSE06's band edges", "program": "VASP 6.6.1 for the supercells' structures, with our DFT code for their energies, our DFT code for the band edges and the permittivity, our DFT code for the search for higher spins, and pydefect 0.10.1 for the correction", "known_error": "This sort of defect wasn't checked systematically, but donors' levels deeper than 0.1 eV were 0.4 eV from measured ones on average, and anion vacancies' 0.6 eV; formation energies were 0.5 eV off for Schottky and Frenkel pairs, nearly all in halides, and a like calculation of neutral oxygen vacancies was 0.8 eV off. All those tests but the oxygen vacancies' had VASP's energies for the supercells, and not our DFT code's. For those energies the cells weren't relaxed again in our DFT code, which would usually change the energies only slightly. A capture's relaxation and emission peak are more sensitive to that."}, "notes": ["Charges from +3 to +1 were calculated, in a supercell of 84 atoms whose images lie 9.7 Å apart. There, at one mean-value k-point, away from Γ, VASP relaxed nine defect structures with PBEsol, and then, with r²SCAN, the best at each charge that the defect held. A relaxation stops, often at its first step in the second functional, once it is predicted to gain under 4 meV more in the first or 8 meV in the second, and that gain is counted. One that runs out of steps may have up to 50 meV left. The size correction (after Kumagai and Oba) uses a static permittivity of 11 to 24 by axis.", "By these energies the crystal can't form from O₂ at 1000 K and 1 bar (−1.10 eV for O), so, of the growths that its competing phases allow, the one that needs the least of that gas is taken, whether or not it is the best. These energies put the crystal 10 meV per atom above its competing phases of other formulas, which is within the functional's error, so it is taken as level with them, which narrows the chemical potentials' range or fixes them. From its element at 0 K, whatever else that would form, it costs 1.56 eV less.", "Where Cu has a partly filled d or f shell, its levels are less sure, since r²SCAN misplaces such a shell.", "The remaining notes are on the crystal's structure and ground state.", "In our tests on oxides and fluorides of Cu or Ag that is beyond divalent, the gap in r²SCAN was typically 45 to 65% narrower than HSE06's, which may itself be too wide."], "caution": "Some of these results are doubtful; see the notes after them.", "values": {"host_band_gap_eV": 2.12, "stable_charges": null, "transition_levels": [{"charges": "+3/+2", "above_valence_band_eV": null, "below_conduction_band_eV": null}, {"charges": "+2/+1", "above_valence_band_eV": 1.35, "below_conduction_band_eV": 0.77}, {"charges": "+1/0", "above_valence_band_eV": null, "below_conduction_band_eV": null}], "formation_energy_with_fermi_level_at_valence_band_top_eV": {"+3": null, "+2": 0.01, "+1": 1.36, "0": null}, "formation_energy_with_fermi_level_in_mid_gap_eV": 2.12, "growth_for_these_energies": {"chemical_potentials_from_elements_at_0_K_eV": {"Cu": -1.56}, "in_equilibrium_with": ["the phases into which the crystal would decompose, in its place", "solid Cu₃O₄ (structure by analogy)"]}, "unpaired_electrons": {"+3": null, "+2": 1, "+1": 0}, "capture_of_a_carrier": {"charge_before": 1, "captures": "hole", "zero_phonon_line_eV": 1.35, "relaxation_energy_eV": 0.22, "mean_phonon_energy_meV": 36, "huang_rhys_factor": null, "classical_barrier_to_nonradiative_capture_eV": null, "emission_peak_if_radiative_eV": 1.13, "emission_width_at_300_K_eV": 0.27}}, "structure": {"origin_choice": 2, "cell": {"a": 5.368, "c": 9.313}, "sites": [["Cu", "8c", 0, 0, 0], ["Mg", "4b", 0, 0.25, 0.625], ["O", "16f", 0.1569, 0.0468, 0.8272]], "relaxed_in": "r²SCAN", "starting_structure": "a calculated one from the Materials Project"}, "ground_state": {"method": "r²SCAN", "program": "our DFT code", "energy_above_hull_meV_per_atom": 12, "magnetic_order": "none"}, "notes_on_the_results": {"notes": ["Aligned by the mean electrostatic potential, HSE06's valence-band top lies 0.93 eV below r²SCAN's, and its conduction-band bottom 0.33 eV above r²SCAN's, whose gap is 0.86 eV with the supercell's settings. Unless it is said below, a deep level stays put while those edges move, so its depth changes by that edge's shift.", "The formation energies and levels are from single points in our DFT code with r²SCAN, at the same k-point, on the structures that VASP relaxed: the perfect cell's and the defect's at charges of +3, +2 and +1. The elements' energies are our DFT code's too, as the chemical potentials are. The structures, the spins, the orbitals that decide which states count, the band masses and the relaxation that follows a capture are VASP's. So are r²SCAN's own gap and band edges above.", "The level (+1/0) isn't settled: at a charge of 0, its electron might trap itself in so polar a crystal, and no distortion that would trap it was calculated. It isn't known whether the defect can turn negative.", "At a charge of +3, it has 3 O at 1.79 to 1.92 Å, and one Mg atom has moved 0.9 Å away from it. At a charge of +2, with one unpaired electron and 50% of the atoms' spin on one Cu, it has 3 O at 1.82 to 1.89 Å, and one Mg atom has moved 0.8 Å away from it. At a charge of +1, it has 3 O at 1.84 Å, and one Mg atom has moved 0.8 Å away from it.", "Where a closed shell's last filled and first empty orbitals lay close in energy and were at least partly localised, our DFT code relaxed it in r²SCAN both without spin and as a triplet. For the charge of +3, where they lay 0.20 eV apart, the triplet puts a hole into the valence band, and so isn't counted as a state of the defect; its total energy is 0.03 eV lower than the closed shell's. With the true, wider gap the defect might hold such a triplet, so the spin at +3 is unsure in r²SCAN. No state with opposed spins and no net moment was sought.", "At a charge of +1 the defect can capture a hole from the valence-band top, which frees 1.35 eV. The atoms then move, by 2.3 amu^½ Å in mass-weighted distance, and give 0.22 eV to phonons, so the emission peaks at 1.13 eV. Of that relaxation, 0.08 eV is the correction for the cell's size, mostly for the ions' polarisation beyond it. The motion and its forces are only those within the cell. By the forces that set off that motion, the phonons' mean energy is 36 meV. That makes the band 0.21 eV wide at half its height in the cold, and 0.27 eV at 300 K. The classical barrier to capture and the Huang–Rhys factor are too sensitive to the small forces that were left on the initial structure to be given. Any error in HSE06's gap passes into these energies. Stiff modes rule the phonons' mean energy, so a Huang–Rhys factor made from it would be a lower bound. This isn't the light of a transition within Cu's own d or f shells, which wasn't calculated. In our tests in GaN, this method's emission peaks were 0.15 to 0.9 eV too low.", "This method gives each carrier all of its band edge's move from r²SCAN to HSE06, or none of it, though a carrier may really take a part. Carriers that several atoms near the defect share are given none, which may leave the calculated state too low at a charge of +3. So the energy at a charge of +3 turns on that, and isn't settled. That leaves the list of stable charges and the level (+3/+2) unsettled.", "These further numbers aren't settled. With a calculated band mass of 1.9 free-electron masses, a hydrogen-like model would bind the electron at a charge of 0 by roughly 0.12 eV.", "These numbers aren't settled, and are only for information. The charges that came out stable are +3, +2, +1 and 0. With the Fermi level at the valence-band top, the formation energy came out at −0.44 eV at a charge of +3 and 3.35 eV or less at 0. A bound isn't a run's energy, but that of the next charge with a weakly bound carrier added. Counted from the valence-band top, the runs put the level (+3/+2) at 0.44 eV.", "The size correction reaches 1.6 eV, so the energy at a charge of +3 is less sure. Each charge's spin was chosen at a k-point that splits degenerate levels, and in PBEsol unless another came close there or a triplet was run as above, so a higher one may be the true one. Only its likeliest places were calculated, so a lower one may have been missed. Only the nearest neighbours are listed, so longer bonds may be left out.", "The remaining notes are on the crystal's structure and ground state.", "The crystal's relaxation moved far from the starting structure."]}, "run_times": {"this_property": ["Our DFT code, r²SCAN single point, 5 runs: from 6 s (14 atoms, 75 k-points) to 2.5 min (85 atoms, 1 k-point, spin-polarised, charged cell) on 4 vCPUs, summing to 4.1 min.", "Our DFT code, HSE06 single point with band energies (14 atoms, 5×5×5 k-mesh, bands at 1 k-point): 52 s on 16 vCPUs (AMD EPYC).", "Our DFT code, r²SCAN single point with band energies (14 atoms, 128 k-points, bands at 4 k-points): 9 s on 4 vCPUs (AMD EPYC).", "Our DFT code, r²SCAN DFPT Γ-point phonons, permittivity and Born charges with their ground state (14 atoms, 6×6×6 k-mesh, further k-points of its own for the field's response): 41 s on 16 vCPUs (AMD EPYC).", "pydefect, finite-size charge corrections, 15 runs: 2 to 4 s each on 4 vCPUs (AMD EPYC), summing to 42 s.", "Our DFT code, r²SCAN relaxation of a supercell's atoms, to compare its spins, 2 runs (85 atoms, 1 k-point): 88 s (3 steps) and 12 min (spin-polarised, 7 steps) on 4 vCPUs (Intel Xeon).", "Its runs, timed or not, include those on the perfect crystal, and any on an element, but not those behind its hull of competing phases."]}}